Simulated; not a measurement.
{"formula": "CaMn3Al9", "space_group": "C2/m", "property": "plasma frequency and Fermi velocity", "method": {"name": "r²SCAN", "program": "The DFT code and BoltzTraP2 26.3.1", "known_error": "In our tests on 28 metals, its plasma frequencies missed the measured ones by 13% in the median and were mostly too high, most of all in the magnets Fe and FeSn, at 1.7 and 2.6 times the measured."}, "notes": ["BoltzTraP2 interpolated the bands from 2742 irreducible k-points. The sums over the Fermi surface are at 300 K, without spin–orbit coupling. The plasma frequency is Drude's, unscreened. All electrons are taken to have one mean free path λ, which isn't calculated. Correlations that make electrons heavier are left out.", "These are the figures of the magnetic order that is given, and can change much with that order.", "The remaining notes are on the crystal's structure and ground state.", "r²SCAN can give a metal moments that are too large, or that the real one lacks, and can choose the wrong order."], "caution": "The crystal's structure or ground state is in some doubt; see the notes after the results.", "values": {"plasma_frequency_eV": 2.48, "rms_fermi_velocity_1e5_m_per_s": 3.12, "resistivity_times_mean_free_path_1e-16_ohm_m2": 26.9, "lowest_plasma_frequency_eV": 2.31, "highest_plasma_frequency_eV": 2.58, "resistivity_times_mean_free_path_along_best_axis_1e-16_ohm_m2": 25.8, "resistivity_times_mean_free_path_along_worst_axis_1e-16_ohm_m2": 29.4}, "structure": {"cell": {"a": 5.136, "b": 12.822, "c": 6.805, "beta": 111.55}, "sites": [["Ca", "2a", 0, 0, 0], ["Mn", "2d", 0, 0.5, 0.5], ["Mn", "4e", 0.25, 0.25, 0], ["Al", "2c", 0, 0, 0.5], ["Al", "8j", 0.0983, 0.3865, 0.2187], ["Al", "8j", 0.1784, 0.1756, 0.3427]], "relaxed_in": "r²SCAN", "starting_structure": "a calculated one from the Materials Project"}, "ground_state": {"method": "r²SCAN", "program": "dft", "energy_above_hull_meV_per_atom": 3, "magnetic_order": "antiferromagnetic"}, "notes_on_the_results": {"notes": ["The plasma frequency is 2.58 eV along b, 2.56 at 9° from the normal to the bc plane and 2.31 at 9° from c, with a root mean square of 2.48. On their own k-mesh, these sums have 0.39 states per eV and atom at the Fermi level.", "The resistivity times λ is 25.8 × 10⁻¹⁶ Ω m² along b, 25.9 at 5° from a and 29.4 at 5° from the normal to the ab plane, with a harmonic mean of 26.9.", "The remaining notes are on the crystal's structure and ground state.", "Against the structure on which the magnetic orders were first compared, the lowest one's relaxation strains the crystal by up to 1.5% and shifts atoms by up to 0.05 Å."]}, "run_times": {"this_property": ["r²SCAN single point with band energies, 16 runs (26 atoms, 240 k-points, spin-polarised): from 41 s (bands at 55 k-points) to 1.8 min (bands at 457 k-points) on 16 vCPUs (AMD EPYC), summing to 23 min.", "BoltzTraP2, band interpolation and Boltzmann transport, 5 runs (26 atoms, 18 bands): from 3 s (55 irreducible k-points) to 38 s (2,742 irreducible k-points) on 4 vCPUs (AMD EPYC), summing to 57 s.", "Together these used 6.1 vCPU-hours."]}}